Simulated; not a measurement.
{"material": "amorphous Hf₂Si₂O₅N₂", "defect": "Ta in place of Hf", "method": "These results are calculated by density functional theory, in the hybrid HSE06 unless a key names another functional. The film is modelled by 6 periodic cells, with no surface, which were chosen from 12 for a low energy, a wide gap and few dangling bonds. First the learned potential PET-MAD-S 1.6 quenched them from the melt at about 70 K/ps, with springs to keep hot anions from pairing. r²SCAN then aged each by keeping whichever of over 100 local disturbances lowered it, and r²SCAN+rVV10 relaxed it to zero stress. Plain r²SCAN then relaxed its atoms once more. Each site is a random Hf atom of a cell. The film only relaxes about the defect, and isn't melted or annealed with it, so an impurity that was there during growth may be bonded otherwise. Our plane-wave PAW DFT code relaxed each charge at fixed volume and spin, first in r²SCAN (500 eV) from distorted starts and from the neighbouring charges' structures, and then in HSE06 (450 eV) from the best of those, at Γ. Spin–orbit coupling and zero-point motion are left out. Charged cells have Kumagai and Oba's correction, and vertical levels that of Gake et al., both in our own code, with the film's dielectric constants from perturbation theory in r²SCAN, at Γ in one to three of its cells.", "known_error": "In our tests, mostly on vacancies, H and main-group guests in oxides and nitrides, a site's thermodynamic level in HSE06 moved by 0.05 eV in VASP at the same structures (root mean square), by 0.2 in a cell four times as large, and by 0.2 with 60% more starts, which moved a mean of six sites by 0.1. Most hardly moved, and a few by 1 eV or more. Those starts moved HSE06's vertical levels by 0.4 eV, and formation energies in both HSE06 and r²SCAN by 0.2, apart from two sites in Si₃N₄. Where we compared them, HSE06's gaps of such cells lay from about 1.5 eV under measured ones (SiO₂ and AlN) to about 1 over (Nb₂O₅), so whether a level near an edge is in a real film's gap isn't settled.", "check_against_measurements": "We found no measured level of an identified defect in an amorphous nitride. In HSE06, eleven vertical levels in amorphous oxides were 0.9 eV from measured absorption, photoemission and detrapping energies (root mean square), which misses our bar of 0.6, though an absorption also has the attraction that these leave out. The error in a change was 1.2 eV, against 2.1 for predicting none. HSE06's thermodynamic levels in two silicate glasses failed against redox potentials in melts: under 80% of pairs were in order, and changes were worse than predicting none. A melt compensates each charge and these cells don't, and the errors follow the defect's charge, by about 1 eV for each unit.", "definitions": "A level is the Fermi level at which two relaxed charges are equal in energy, whatever barrier lies between them. A vertical level keeps the atoms of its first charge, and has no attraction between electron and hole. Each method's edges are its own highest filled and lowest empty levels of the same cell with nothing added. They can be tail states, and they and the film's own traps can lie on the miscoordinated atoms that a fast quench leaves. U is the level at which a charge gains an electron less that at which it loses one. It is given only at sites where every carrier is on or beside the defect, and the spin on the Ta changes in both steps with no bond between anions made or broken, so its mean needn't be the difference of the mean levels. A carrier counts as spread if under about half of it lies in a sphere of 15 atoms' volume. So small a cell can't hold a shallow, hydrogen-like state. A state with no unpaired electron is spin-restricted. Each method has its own state of each charge, which is the lowest that it found, except that one with a spread carrier has to be 0.7 eV lower to count, and one with a carrier trapped elsewhere 0.5 eV. Charges that weren't tried can be lower, as the film itself can trap further carriers. A bond is any contact within 0.45 Å of the covalent radii's sum that no third atom bridges at over 80°. Formation energies have the Fermi level at the method's own valence edge, and exchange atoms with bcc Ta and hcp Hf. They leave out what the glass itself gained, where undoing the defect shows a gain. If the Ta held all the change, its formal valence would be the charge plus 4. An atom's spin or share is that in its Voronoi cell.", "charges_tried": ["+1", "0", "−1"], "site": "2 of 6", "place_angstrom": [9.55, 0.52, 7.88], "bonds_of_the_Hf_that_was_there_in_r2scan": "N at 1.95, O at 2.11, N at 2.12, O at 2.16, O at 2.37, N at 2.57 Å", "the_host_cells_atoms_by_number_of_bonds_in_r2scan": {"Hf": {"5": 5, "6": 8, "7": 7}, "N": {"3": 13, "4": 7}, "O": {"2": 19, "3": 27, "4": 4}, "Si": {"4": 20}}, "structure_before_relaxing_made_from_the_r2scan_host": {"lattice_angstrom": [[11.455, 0.449, -0.121], [0.453, 11.034, -0.232], [-0.119, -0.224, 11.105]], "positions_angstrom": {"Hf1": [3.42, 9.98, 8.93], "Hf2": [8.61, 2.33, 2.65], "Hf3": [7.91, 3.06, 6.14], "Hf4": [0.25, 1.92, 4.17], "Hf5": [-0.2, 7.0, 1.95], "Hf6": [10.84, 3.93, 0.81], "Hf7": [0.76, 9.98, 2.59], "Hf8": [3.11, 8.39, 0.63], "Hf9": [9.37, 10.28, 3.95], "Hf10": [5.69, 11.09, 10.83], "Hf11": [2.98, 0.39, 5.94], "Hf12": [1.41, 6.32, 4.52], "Hf13": [5.5, 1.24, 3.21], "Hf14": [6.29, 0.53, 7.94], "Hf15": [3.27, 5.1, 10.76], "Hf16": [2.29, 0.94, 0.86], "Hf17": [9.76, 4.88, 4.41], "Hf18": [0.36, 7.86, 10.0], "Hf19": [6.05, 4.34, 3.21], "N20": [8.46, 10.96, 8.68], "N21": [3.08, 7.4, 5.21], "N22": [2.16, 9.98, 4.39], "N23": [2.19, 0.65, 9.81], "N24": [6.29, 5.25, 1.44], "N25": [8.78, 5.88, 8.66], "N26": [7.44, 10.06, -0.13], "N27": [10.71, 1.06, 9.57], "N28": [4.09, 0.1, 4.29], "N29": [2.78, 10.25, 1.85], "N30": [2.93, 9.82, 6.92], "N31": [2.13, 4.4, 4.07], "N32": [8.01, 3.86, 4.06], "N33": [10.63, 3.36, 5.56], "N34": [4.58, 7.02, 0.16], "N35": [9.26, 3.08, 7.87], "N36": [-0.98, 0.41, 3.71], "N37": [7.49, 3.8, 10.07], "N38": [7.73, 6.61, -0.03], "N39": [6.3, 3.1, 7.65], "O40": [0.54, 2.04, 8.01], "O41": [11.2, 4.92, 7.79], "O42": [0.82, 2.33, 11.0], "O43": [6.53, 8.11, 1.75], "O44": [3.91, 3.89, 6.26], "O45": [6.66, 2.59, 2.12], "O46": [4.42, 1.39, 6.95], "O47": [11.1, 9.52, 8.19], "O48": [9.49, 1.88, 0.83], "O49": [5.96, 2.63, 5.14], "O50": [1.79, 2.24, 2.57], "O51": [4.78, 4.09, 9.86], "O52": [4.21, 9.72, 10.9], "O53": [8.69, 5.34, 6.08], "O54": [2.98, 4.32, 1.33], "O55": [10.85, 6.48, 3.82], "O56": [11.58, 5.56, 1.39], "O57": [7.63, 0.85, 3.7], "O58": [8.05, 1.13, 6.52], "O59": [10.55, 3.53, 2.95], "O60": [0.82, 8.05, 5.99], "O61": [8.17, 8.98, 4.8], "O62": [8.71, 8.35, 9.28], "O63": [10.08, 4.25, 10.18], "O64": [1.64, 4.99, 6.46], "O65": [6.53, 10.06, 6.5], "O66": [4.14, 8.42, 3.0], "O67": [2.09, 8.86, 9.95], "O68": [10.26, 7.17, 10.86], "O69": [8.84, 4.33, 1.4], "O70": [5.84, 1.65, 9.82], "O71": [10.96, 9.1, 3.27], "O72": [1.96, 2.2, 5.59], "O73": [1.64, 7.04, 2.75], "O74": [5.02, 5.92, 3.86], "O75": [0.81, 6.73, 8.41], "O76": [0.7, 11.24, 0.86], "O77": [10.0, 7.54, 6.67], "O78": [10.16, 10.33, -0.39], "O79": [4.31, 3.11, 3.25], "O80": [2.22, 4.58, 9.08], "O81": [7.4, 7.52, 6.89], "O82": [6.23, 10.66, 1.88], "O83": [4.2, 1.37, 1.28], "O84": [5.68, 8.14, 5.05], "O85": [5.38, 10.52, 8.83], "O86": [10.32, 10.22, 5.98], "O87": [8.74, 9.53, 2.18], "O88": [1.95, 6.81, -0.15], "O89": [0.68, 8.61, 1.0], "Si90": [4.51, 7.39, 4.28], "Si91": [2.3, 8.82, 5.71], "Si92": [6.16, 6.86, 0.78], "Si93": [6.97, 8.68, 5.82], "Si94": [10.39, 0.79, 0.0], "Si95": [8.6, 9.83, 9.92], "Si96": [8.82, 6.91, 10.03], "Si97": [7.32, 9.5, 1.47], "Si98": [8.88, 4.2, 9.13], "Si99": [0.72, 1.46, 9.56], "Si100": [10.81, 3.46, 7.26], "Si101": [5.08, 2.83, 6.51], "Si102": [8.71, 6.62, 7.13], "Si103": [3.57, 9.97, 3.29], "Si104": [2.44, 3.81, 5.62], "Si105": [7.65, 4.93, 0.45], "Si106": [1.17, 5.21, 8.08], "Si107": [10.91, 8.87, 6.72], "Si108": [6.04, 3.24, 9.4], "Si109": [2.82, 3.57, 2.73], "Ta110": [9.55, 0.52, 7.88]}}, "gap_in_hse06_ev": 4.17, "gap_in_r2scan_ev": 3.25, "levels": [{"charges": "+1/0", "above_valence_edge_in_hse06_ev": 2.88, "below_conduction_edge_in_hse06_ev": 1.29, "above_valence_edge_in_r2scan_ev": 2.3}, {"charges": "0/−1", "above_valence_edge_in_hse06_ev": 3.44, "below_conduction_edge_in_hse06_ev": 0.73, "above_valence_edge_in_r2scan_ev": 3.26, "notes_on_hse06": ["Here a carrier lies mainly on the film's atoms beyond the defect's first neighbours at charge −1, in a trap that the film has anyway or that the defect made."]}], "vertical_levels": [{"from_charge": "+1", "to_charge": "0", "above_valence_edge_in_hse06_ev": 3.84, "below_conduction_edge_in_hse06_ev": 0.34}, {"from_charge": "0", "to_charge": "+1", "above_valence_edge_in_hse06_ev": 1.89, "below_conduction_edge_in_hse06_ev": 2.29}], "states_in_hse06": [{"charge": "+1", "unpaired_electrons": 0, "lowest_of_the_charges_tried_at_fermi_levels": "below 2.88 eV", "formation_energy_in_r2scan_ev": 0.71, "correction_included_in_hse06_ev": 0.07, "bonds_of_the_added_Ta": "N at 1.83, O at 2.00, N at 2.04, O at 2.08, O at 2.31, N at 2.58 Å", "other_minima": [{"uncorrected_energy_over_this_in_hse06_ev": 0.32, "unpaired_electrons": 0}], "unpaired_electrons_tried_in_either_method": [0], "starts": {"HSE06": 2, "r²SCAN": 6}, "largest_force_ev_per_angstrom": 0.042}, {"charge": "0", "unpaired_electrons": 1, "carriers": "on or beside the defect", "lowest_of_the_charges_tried_at_fermi_levels": "above 2.88 eV and below 3.44 eV", "formation_energy_in_r2scan_ev": 3.01, "bonds_of_the_added_Ta": "N at 1.93, N at 2.04, O at 2.11, O at 2.17, O at 2.37, N at 2.53 Å", "atoms_with_most_spin": [{"atom": "Ta110", "spin": 0.72}], "unpaired_electrons_tried_in_either_method": [1], "starts": {"HSE06": 2, "r²SCAN": 9}, "largest_force_ev_per_angstrom": 0.023}, {"charge": "−1", "unpaired_electrons": 2, "carriers": "some trapped elsewhere in the film", "lowest_of_the_charges_tried_at_fermi_levels": "above 3.44 eV", "formation_energy_in_r2scan_ev": 6.27, "correction_included_in_hse06_ev": 0.2, "bonds_of_the_added_Ta": "N at 1.93, N at 2.04, O at 2.12, O at 2.17, O at 2.33, N at 2.56 Å", "atoms_with_most_spin": [{"atom": "Ta110", "spin": 0.73}, {"atom": "Hf4", "spin": 0.31, "from_the_added_atom_angstrom": 4.8, "bonds": "O at 2.02, N at 2.05, N at 2.10, O at 2.23, O at 2.28 Å"}, {"atom": "Hf11", "spin": 0.26, "from_the_added_atom_angstrom": 5.2, "bonds": "N at 2.02, O at 2.11, N at 2.11, O at 2.12, N at 2.29 Å"}, {"atom": "N22", "spin": 0.11, "from_the_added_atom_angstrom": 5.2, "bonds": "Si at 1.73, Si at 1.75, Hf at 2.22, Hf at 2.29 Å"}], "other_minima": [{"uncorrected_energy_over_this_in_hse06_ev": 0.52, "unpaired_electrons": 0, "carriers": "on or beside the defect"}, {"uncorrected_energy_over_this_in_hse06_ev": 0.57, "unpaired_electrons": 0, "carriers": "on or beside the defect"}], "unpaired_electrons_tried_in_either_method": [0, 2], "starts": {"HSE06": 3, "r²SCAN": 14}, "largest_force_ev_per_angstrom": 0.047, "relaxed_positions_of_atoms_that_moved_over_0.15_angstrom": {"Hf11": [2.78, 0.41, 5.79], "N22": [2.22, 9.78, 4.35], "O72": [1.94, 2.34, 5.65]}}]}